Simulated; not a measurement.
{"formula": "ZrTi2In5", "space_group": "I4/mmm", "property": "magnetic ground state among collinear orders", "method": {"name": "r²SCAN", "program": "dft", "known_error": "On metals with no moment on V to Ni or in an f shell in our tests, it told rightly whether a magnet has a net moment or is an antiferromagnet in 4 of 7, gave moments to 7 of 18 that have no magnetic order, and made weak magnets' moments several times too large. Its competing phases and elements may have used one too. Put on one zero, their energies agreed within 0.13 meV per atom in nine of ten, but about one magnetic run in fifty ended in another state."}, "notes": ["The moments are spins alone, and a site's is that within a sphere whose radius is about 0.4 of its atom's shortest bond."], "caution": "Some of these results are doubtful; see the notes after them.", "structure": {"cell": {"a": 4.286, "c": 17.932}, "sites": [["Zr", "2a", 0, 0, 0], ["Ti", "4e", 0, 0, 0.2446], ["In", "2b", 0, 0, 0.5], ["In", "8g", 0, 0.5, 0.1343]], "relaxed_in": "r²SCAN", "starting_structure": "a calculated one from the Alexandria database"}, "values": {"magnetic_order": "antiferromagnetic", "kind_of_order_is_decided_in_this_method": false, "net_moment_μB_per_formula_unit": 0.0, "site_moments_μB": {"Zr": [0.05, -0.05], "Ti": [0.38, -0.38]}, "list_of_orders": [{"order": "the ground state's order (spins opposed in all of the Ti–Ti pairs at 3.04 Å and none at 8.77 Å)", "energy_meV_per_magnetic_atom": -3.0}, {"order": "spins opposed in half of the Ti–Ti pairs at 3.04 Å and none at 8.77 Å (0.3 μB on Ti)", "energy_meV_per_magnetic_atom": -1.4}, {"order": "no moments", "energy_meV_per_magnetic_atom": 0}]}, "ground_state": {"method": "r²SCAN", "program": "dft", "energy_above_hull_meV_per_atom": 10}, "notes_on_the_results": {"notes": ["By their coarse meshes of k-points, the list's energies can be several meV off.", "The magnetic order is undecided, since the lowest states are too close to rank with confidence. The values are for one of them. Spins are opposed in all of the Ti–Ti pairs at 3.04 Å and in none at 4.29 Å. The spins form alternating (100) layers, 2.1 Å apart. Only some starts reach its moments, and DFT often gives such a metal moments that the real one lacks, so this one's may not be real.", "This is the lowest state found from 11 collinear starts. The list's distances and energies, per Ti, are from rougher runs with fewer k-points, on the structure relaxed from parallel spins. With the full k-points, and relaxed only where that promised a gain, this state lies 2.0 meV per Ti below the state without moments. Relaxing this order promised next to no gain, so its structure is the one to which the parallel start relaxed."]}}